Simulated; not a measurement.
{"material": "amorphous In₆₄Sn₃₁Zn₅ oxide", "family": "amorphous oxide semiconductors", "design": {"base": "In", "second": "Sn", "second_percent": 31, "third": "Zn", "third_percent": 5, "fourth": null, "fourth_percent": 0}, "nominal_atomic_percent": {"In": 24.33, "O": 61.98, "Sn": 11.79, "Zn": 1.9}, "method": "One cell of this glass, which learned potentials quenched from the melt and DFT then relaxed. One cell's values scatter about the glass's. Springs kept the hot anions from pairing. So fast a quench leaves more disorder than a real glass has, and the composition may really crystallise or unmix. VASP then calculated the cells in r²SCAN+rVV10 at one k-point, without spin. A cell counts as relaxed if no force is over 0.15 eV/Å. A learned potential proposes how the ions follow a strain or a field, and directions in which it slides are pinned. That can leave one cell's modulus a fifth too high. The moduli are Voigt's averages, an upper bound. Neighbours are counted within 1.32 times the cation's usual distance to its three nearest anions, and their means are over the cations. The mean bond length averages each kind of bond's median. The formation energy is from the elements' crystals and molecules, whose runs had their own cutoff and k-meshes, with no correction. The electrons' responses are plain r²SCAN's. ε∞ is from our DFT code, by perturbation theory on a 3×3×3 mesh, with the cells as VASP had relaxed them. The ions' part of κ is VASP's, with Born charges from a finite field at one k-point. The spectrum is VASP's, of independent electrons on a 3×3×3 mesh, with the empty bands raised by HSE06's shift. Tauc's line is fitted where α is 30,000 to 200,000 per cm, and no gap is given where it ends well below the cells' lowest transitions. The index is at 633 nm, from our DFT code's ε∞, with that spectrum's dispersion.", "check_against_measurements": {"summary": "Against measurements on dense films and bulk glasses of oxides and oxynitrides, this method's mean error, and its root-mean-square error in a change, were: density 1% low and 5% (45 cases); Young's modulus 18% low and 21% (29 cases); index 1% high and 3% (34 cases); dielectric constant κ 3% low and 37% (76 cases); Tauc gap 13% low and 23% (31 cases, and 1 with no value). Over amorphous materials of all sorts, they were 1% high and 2% for 50 bond lengths, and 1% high and 13% for 53 coordination numbers. No formation energy or thermal conductivity was compared. Those cases had ε∞ from VASP's finite field at one k-point, so the index and κ with our DFT code's ε∞ haven't been compared with measurements.", "properties": {"density": {"bar": "met", "least_change_taken_as_resolved": "12%"}, "Young's modulus": {"bar": "missed, with an error in a change of 21% (23% among films), against a bar of 11% and 64% for predicting no change", "least_change_taken_as_resolved": "26%"}, "refractive index": {"bar": "missed, with an error in a change of 4.1% among films, against a bar of 3.5% and 19% for predicting no change", "least_change_taken_as_resolved": "7%"}, "dielectric constant κ": {"bar": "missed, with an error in a change of 37% (45% among films), against a bar of 15% and 90% for predicting no change", "least_change_taken_as_resolved": "57%"}, "mean bond length": {"bar": "missed, with an error in a change of 2.7% among films, against a bar of 2% and 22% for predicting no change", "least_change_taken_as_resolved": "4%"}, "mean coordination number": {"bar": "missed, with an error in a change of 13% (15% among films), against a bar of 10% and 69% for predicting no change", "least_change_taken_as_resolved": "17%"}}}, "atoms_in_the_cell": {"In": 24, "O": 60, "Sn": 11, "Zn": 2}, "density_g_per_cm3": 6.568, "youngs_modulus_gpa": 106.151, "mean_coordination": 5.486, "mean_bond_length_angstrom": 2.117, "formation_energy_ev_per_atom": -1.769, "static_dielectric_constant": 13.774, "refractive_index": 2.138, "bulk_modulus_gpa": 104.615, "shear_modulus_gpa": 39.88, "electronic_dielectric_constant": 4.297, "hse06_gap_between_levels_at_gamma_ev": 2.156, "failures": [], "structure_from_the_learned_potential": {"cubic_cell_side_angstrom": 10.926, "positions_angstrom": {"In": [[8.039, 5.15, 2.908], [9.105, 10.863, 5.098], [8.327, 6.031, 10.736], [10.145, 2.358, 3.367], [0.001, 7.561, 3.813], [6.028, 6.174, 5.845], [0.792, 9.24, 6.841], [2.342, 1.809, 1.789], [9.64, 9.14, 9.293], [3.269, 4.496, 6.304], [2.879, 3.51, 9.472], [6.483, 8.148, 8.355], [6.98, 9.789, 0.15], [4.273, 9.905, 2.215], [6.055, 3.865, 8.845], [2.612, 4.829, 3.094], [4.837, 7.027, 0.717], [1.133, 0.647, 9.874], [0.719, 5.863, 8.797], [8.478, 2.495, 10.577], [2.909, 0.994, 6.875], [3.252, 8.542, 9.172], [4.639, 0.795, 9.801], [8.998, 7.641, 6.518]], "O": [[10.552, 7.673, 8.014], [4.016, 6.188, 5.251], [6.674, 5.709, 1.131], [10.225, 2.088, 9.481], [10.608, 0.296, 3.529], [10.24, 6.442, 5.388], [9.636, 4.291, 3.907], [2.497, 8.087, 7.282], [7.52, 9.424, 4.677], [4.723, 8.788, 3.964], [6.934, 1.941, 9.108], [4.393, 2.273, 8.32], [0.028, 10.604, 8.325], [7.895, 4.396, 9.589], [8.352, 9.768, 1.875], [3.637, 2.566, 5.645], [2.918, 1.795, 10.713], [0.039, 9.462, 10.864], [4.192, 5.666, 2.067], [1.207, 4.393, 10.389], [8.928, 1.495, 1.59], [0.603, 0.935, 0.937], [3.172, 8.464, 0.965], [6.077, 8.474, 1.642], [1.686, 4.895, 4.92], [1.159, 0.205, 6.006], [6.489, 2.431, 0.835], [10.097, 9.053, 5.384], [1.734, 8.507, 4.719], [0.927, 3.406, 2.364], [7.887, 7.997, 10.087], [4.699, 4.324, 10.409], [10.842, 2.537, 5.559], [10.428, 6.457, 10.866], [7.045, 6.581, 4.127], [2.737, 0.154, 2.896], [2.947, 10.572, 9.017], [10.737, 4.362, 7.563], [5.444, 8.274, 6.459], [3.829, 10.317, 5.903], [5.241, 10.841, 0.628], [8.276, 1.619, 4.207], [1.645, 2.064, 8.181], [5.742, 0.366, 3.378], [1.829, 7.276, 9.947], [7.459, 6.557, 7.314], [5.97, 10.161, 9.003], [5.59, 4.309, 6.821], [8.169, 9.341, 7.591], [8.464, 10.821, 9.995], [3.766, 3.17, 2.411], [4.959, 7.491, 9.634], [2.651, 5.087, 8.128], [6.543, 3.657, 3.133], [0.418, 8.949, 2.344], [8.967, 1.018, 6.908], [6.348, 0.694, 6.426], [9.096, 7.076, 2.604], [1.11, 6.239, 2.173], [9.142, 4.293, 1.127]], "Sn": [[10.743, 4.538, 5.59], [7.054, 1.692, 2.651], [10.666, 1.896, 7.52], [10.188, 10.558, 1.606], [5.684, 10.207, 5.142], [7.515, 8.242, 3.03], [5.341, 4.046, 1.432], [0.13, 4.79, 1.035], [7.515, 0.309, 8.133], [1.15, 7.903, 0.772], [3.538, 8.176, 5.551]], "Zn": [[1.497, 10.499, 4.19], [5.428, 2.383, 6.347]]}}, "structure_relaxed_by_dft": {"cubic_cell_side_angstrom": 10.921, "positions_angstrom": {"In": [[8.025, 5.206, 2.894], [9.298, 0.025, 5.201], [8.258, 6.004, 10.678], [10.124, 2.395, 3.325], [10.9, 7.568, 3.779], [6.04, 6.129, 5.856], [0.791, 9.089, 6.805], [2.3, 1.8, 1.725], [9.664, 9.007, 9.311], [3.295, 4.47, 6.273], [2.889, 3.516, 9.461], [6.479, 8.143, 8.359], [7.01, 9.79, 0.165], [4.354, 9.963, 2.249], [6.028, 3.824, 8.84], [2.574, 4.85, 3.029], [4.858, 7.054, 0.712], [1.117, 0.658, 9.749], [0.684, 5.91, 8.834], [8.417, 2.505, 10.655], [2.713, 0.922, 6.755], [3.243, 8.57, 9.119], [4.656, 0.785, 9.768], [8.932, 7.618, 6.458]], "O": [[10.508, 7.553, 7.947], [4.048, 6.16, 5.23], [6.658, 5.717, 1.147], [10.181, 2.154, 9.559], [10.623, 0.368, 3.488], [10.238, 6.444, 5.358], [9.645, 4.332, 3.844], [2.542, 8.0, 7.26], [7.582, 9.489, 4.713], [4.794, 8.786, 3.97], [6.923, 1.897, 9.165], [4.401, 2.337, 8.35], [0.195, 10.255, 8.456], [7.864, 4.347, 9.568], [8.327, 9.825, 1.927], [3.583, 2.503, 5.667], [2.898, 1.772, 10.654], [10.781, 9.257, 0.106], [4.159, 5.707, 2.056], [1.24, 4.398, 10.375], [8.908, 1.524, 1.624], [0.62, 0.839, 0.838], [3.234, 8.531, 1.004], [6.104, 8.478, 1.661], [1.709, 4.886, 4.881], [1.079, 0.015, 5.858], [6.459, 2.445, 0.909], [10.081, 9.006, 5.339], [1.776, 8.366, 4.694], [0.904, 3.427, 2.288], [7.849, 7.978, 10.087], [4.691, 4.349, 10.42], [10.847, 2.585, 5.579], [10.335, 6.331, 10.665], [7.161, 6.634, 4.22], [2.766, 0.181, 2.86], [2.995, 10.605, 8.912], [10.515, 4.457, 7.508], [5.478, 8.264, 6.46], [3.846, 10.298, 5.904], [5.282, 10.871, 0.624], [8.308, 1.654, 4.285], [1.537, 2.064, 8.11], [5.753, 0.393, 3.449], [1.82, 7.339, 9.987], [7.445, 6.515, 7.351], [6.011, 10.147, 9.015], [5.559, 4.275, 6.807], [8.205, 9.32, 7.596], [8.536, 10.781, 10.024], [3.714, 3.184, 2.367], [4.93, 7.485, 9.616], [2.488, 5.013, 8.051], [6.527, 3.706, 3.182], [0.541, 9.062, 2.458], [9.113, 1.048, 7.054], [6.408, 0.688, 6.489], [9.102, 7.133, 2.556], [1.063, 6.279, 2.094], [9.095, 4.291, 1.14]], "Sn": [[10.761, 4.578, 5.495], [7.054, 1.73, 2.74], [10.521, 2.391, 7.62], [10.162, 10.561, 1.608], [5.735, 10.192, 5.208], [7.532, 8.304, 3.076], [5.316, 4.064, 1.457], [0.082, 4.807, 0.963], [7.597, 0.296, 8.182], [1.267, 8.002, 0.857], [3.579, 8.15, 5.526]], "Zn": [[1.492, 10.34, 4.035], [5.352, 2.289, 6.411]]}}, "run_times": ["r²SCAN response to a field in our DFT code, 4 runs (97 to 100 atoms): 28 to 35 s each on one H100."]}